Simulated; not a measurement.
{"formula": "Tl2CeF6", "space_group": "Immm", "property": "spin–orbit splittings at the band edges", "method": {"name": "r²SCAN with spin–orbit coupling", "program": "dft", "known_error": "In our tests on 11 semiconductors with no atom heavier than tellurium, r²SCAN's split-off energies were typically 5% under the measured ones (in Carrier and Wei, arXiv:cond-mat/0403409), while its gaps are usually too narrow, and its spin splittings have had only one test against measurement (Sakano et al., arXiv:1205.3005)."}, "notes": ["The bands, and so the gap, were made self-consistent with spin–orbit coupling, with no atom moved.", "The crystal has an inversion, which with time reversal keeps every level twofold, so no band's spins are split.", "Coordinates of k are in the reciprocal axes of the conventional cell.", "The remaining notes are on the crystal's structure and ground state.", "Without spin–orbit coupling, the gap in r²SCAN of a halide of Tl or Pb is typically about 10% too narrow."], "values": {"r²SCAN_gap_without_the_coupling_eV": 1.53, "r²SCAN_gap_with_the_coupling_eV": 1.45, "valence_top_at": "zone-boundary point k = (0.5, 0.5, 0.5)", "conduction_bottom_at": "zone-boundary point k = (0.5, 0, 0.5)", "valence_spin_splitting_meV": 0, "valence_spin_splitting_coefficient_α_eV_Å": 0, "conduction_spin_splitting_meV": 0, "conduction_spin_splitting_coefficient_α_eV_Å": 0}, "structure": {"cell": {"a": 4.076, "b": 6.4, "c": 12.815}, "sites": [["Tl", "4i", 0, 0, 0.3324], ["Ce", "2a", 0, 0, 0], ["F", "4h", 0, 0.307, 0.5], ["F", "8l", 0, 0.2113, 0.1359]], "relaxed_in": "r²SCAN", "starting_structure": "a calculated one, made by putting other elements into a structure from the Materials Project or the Crystallography Open Database and relaxing it with the learned potential PET-OMat"}, "ground_state": {"method": "r²SCAN", "program": "dft", "energy_above_hull_meV_per_atom": 0, "magnetic_order": "none"}, "notes_on_the_results": {"notes": ["Without the coupling, neither edge is a threefold level that lies clear of the other bands, so no split-off energy is given."]}, "run_times": {"this_property": ["r²SCAN+SOC single point with band energies (9 atoms, 72 k-points, with a search for the band edges over many further k-points): 9 s on 16 vCPUs (Intel Xeon)."]}}